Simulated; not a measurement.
{"series": "Capture at the (-1/-2) level of B_Al in wurtzite AlN, alone and with a neighbouring defect", "what_changes": "the neighbour", "about": "These values are gathered from the members' own records, and the series may have further members that aren't given here. A pair of members is compared in the methods that have both. The methods disagree on it if two put it in opposite orders, each by more than any stated margin, and it's otherwise too close to tell if one is within that margin. Signs are counted likewise. A percentage is null where the mean size is within the margin. Agreement between methods doesn't show that they're right.", "quantities": [{"quantity": "the level above the valence band, in eV", "methods_and_checks": ["DFT, in supercells of 120 to 224 sites, with the screened hybrid HSE06, r²SCAN with 1/ε∞ of exact exchange (DD-r²SCAN), the middle-range hybrid HISS and plain r²SCAN. Each has its own band edges and its own curves, along the line between the two charges' minima. A small v is a vacancy. HSE06's levels passed their lab check, missing 55 measured ones, mostly in Si, Ge and GaN, by 0.13 eV on average (10% of the gap), while HISS's and r²SCAN's failed it. HSE06's differences within a host missed by 0.14 eV, nearly their own mean size, its only three in oxides were about 0.4 eV too shallow, and no gate oxide or silicon nitride was checked."], "members": [{"member": "B_Al–v_Al", "note": "Its own record has further notes.", "HSE06": 2.41, "DD-r²SCAN": 3.05, "HISS": 2.99, "r²SCAN": 2.03}, {"member": "B_Al–Li_Al", "HSE06": 2.07, "DD-r²SCAN": 2.63, "HISS": 2.58, "r²SCAN": 1.55}, {"member": "B_Al–Zr_Al", "note": "It's outside the gap in r²SCAN.", "HSE06": 5.49, "DD-r²SCAN": 6.12, "HISS": 6.14, "r²SCAN": 4.93}], "agreement": {"margin": 0.03, "all methods": {"on_each_member's_sign": {"agree": 3, "disagree": 0}, "on_each_pair's_order": {"agree": 3, "disagree": 0}}, "DD-r²SCAN against HSE06": {"on_each_member's_sign": {"agree": 3, "disagree": 0}, "on_each_pair's_order": {"agree": 3, "disagree": 0}, "mean_difference": 0.61, "mean_absolute_difference_as_percent_of_the_mean_size": 18.4, "mean_absolute_difference_in_changes_between_members_as_percent_of_their_mean_size": 2.3}, "HISS against HSE06": {"on_each_member's_sign": {"agree": 3, "disagree": 0}, "on_each_pair's_order": {"agree": 3, "disagree": 0}, "mean_difference": 0.58, "mean_absolute_difference_as_percent_of_the_mean_size": 17.5, "mean_absolute_difference_in_changes_between_members_as_percent_of_their_mean_size": 4.1}, "r²SCAN against HSE06": {"on_each_member's_sign": {"agree": 3, "disagree": 0}, "on_each_pair's_order": {"agree": 3, "disagree": 0}, "mean_difference": -0.487, "mean_absolute_difference_as_percent_of_the_mean_size": 14.6, "mean_absolute_difference_in_changes_between_members_as_percent_of_their_mean_size": 5.3}}}, {"quantity": "the mean of the two charges' relaxation energies, in eV", "methods_and_checks": ["DFT, in supercells of 120 to 224 sites, with the screened hybrid HSE06, r²SCAN with 1/ε∞ of exact exchange (DD-r²SCAN), the middle-range hybrid HISS and plain r²SCAN. Each has its own band edges and its own curves, along the line between the two charges' minima. A small v is a vacancy. These missed their lab check: 20 in HSE06, mostly in GaN, were too large by 0.17 eV on average (53% of their mean), as an offset and not a factor, though changes within a host were good to 28%."], "members": [{"member": "B_Al–v_Al", "note": "Its own record has further notes.", "HSE06": 0.71, "DD-r²SCAN": 0.82, "HISS": 0.89, "r²SCAN": 0.52}, {"member": "B_Al–Li_Al", "HSE06": 0.92, "DD-r²SCAN": 1.01, "HISS": 1.06, "r²SCAN": 0.75}, {"member": "B_Al–Zr_Al", "HSE06": 1.13, "DD-r²SCAN": 1.13, "HISS": 1.24, "r²SCAN": 1.03}], "agreement": {"margin": 0.03, "all methods": {"on_each_member's_sign": {"agree": 3, "disagree": 0}, "on_each_pair's_order": {"agree": 3, "disagree": 0}}, "DD-r²SCAN against HSE06": {"on_each_member's_sign": {"agree": 3, "disagree": 0}, "on_each_pair's_order": {"agree": 3, "disagree": 0}, "mean_difference": 0.0667, "mean_absolute_difference_as_percent_of_the_mean_size": 7.2, "mean_absolute_difference_in_changes_between_members_as_percent_of_their_mean_size": 26.2}, "HISS against HSE06": {"on_each_member's_sign": {"agree": 3, "disagree": 0}, "on_each_pair's_order": {"agree": 3, "disagree": 0}, "mean_difference": 0.143, "mean_absolute_difference_as_percent_of_the_mean_size": 15.6, "mean_absolute_difference_in_changes_between_members_as_percent_of_their_mean_size": 16.7}, "r²SCAN against HSE06": {"on_each_member's_sign": {"agree": 3, "disagree": 0}, "on_each_pair's_order": {"agree": 3, "disagree": 0}, "mean_difference": -0.153, "mean_absolute_difference_as_percent_of_the_mean_size": 16.7, "mean_absolute_difference_in_changes_between_members_as_percent_of_their_mean_size": 21.4}}}, {"quantity": "the classical barrier to capturing an electron, in eV, where the level is in the gap and the curves give one under 2.5", "methods_and_checks": ["DFT, in supercells of 120 to 224 sites, with the screened hybrid HSE06, r²SCAN with 1/ε∞ of exact exchange (DD-r²SCAN), the middle-range hybrid HISS and plain r²SCAN. Each has its own band edges and its own curves, along the line between the two charges' minima. A small v is a vacancy. These missed their lab check: half of 16 in HSE06 were 0.12 to 2.3 eV where the measured activation energy is under 0.09, so a high one doesn't show that the real capture is slow."], "members": [{"member": "B_Al–v_Al", "note": "Its own record has further notes. HSE06's, DD-r²SCAN's and HISS's rest on an extended curve."}, {"member": "B_Al–Li_Al"}, {"member": "B_Al–Zr_Al", "DD-r²SCAN": 0.08}]}, {"quantity": "the classical barrier to capturing a hole, in eV, where the level is in the gap and the curves give one under 2.5", "methods_and_checks": ["DFT, in supercells of 120 to 224 sites, with the screened hybrid HSE06, r²SCAN with 1/ε∞ of exact exchange (DD-r²SCAN), the middle-range hybrid HISS and plain r²SCAN. Each has its own band edges and its own curves, along the line between the two charges' minima. A small v is a vacancy. These missed their lab check: half of 16 in HSE06 were 0.12 to 2.3 eV where the measured activation energy is under 0.09, so a high one doesn't show that the real capture is slow."], "members": [{"member": "B_Al–v_Al", "note": "Its own record has further notes. HSE06's, DD-r²SCAN's, HISS's and r²SCAN's rest on an extended curve."}, {"member": "B_Al–Li_Al", "note": "HSE06's is 0.5 to 0.7, by where the extension begins. DD-r²SCAN's and HISS's rest on an extended curve."}, {"member": "B_Al–Zr_Al", "note": "HSE06's is over 2.5."}]}]}